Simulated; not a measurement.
{"formula": "K2CoI3Br", "space_group": "P2_1/m", "property": "magnetic ground state among collinear orders", "method": {"name": "r²SCAN+U+rVV10 (U = 2.3 eV on Co)", "program": "dft", "known_error": "On oxides and halides with a U in our tests, it told rightly whether a magnet has a net moment or is an antiferromagnet in 158 of 184, missed measured ordered moments by 0.3 μB on average, and gave an order to 10 of 11 that really have none. Its competing phases and elements may have used any of our builds. Put on one zero, their energies agreed within 0.13 meV per atom in nine of ten, but about one magnetic run in fifty ended in another state."}, "notes": ["The moments are spins alone, and a site's is that within a sphere whose radius is about 0.4 of its atom's shortest bond.", "A label such as I1 counts that element's sites, in the structure's order.", "The values with spin–orbit coupling rest on a further run, with no atom moved and the spins started along c. All the others leave it out.", "In our tests on five chlorides and bromides, the gap in r²SCAN with a U was up to 1.5 eV too narrow.", "With spin–orbit coupling a gap in r²SCAN+U+rVV10 is usually too narrow, so it needn't be nearer the real one than the gap without."], "caution": "Some of these results are doubtful; see the notes after them.", "values": {"magnetic_order": "antiferromagnetic", "kind_of_order_is_decided_in_this_method": true, "net_moment_μB_per_formula_unit": 0.0, "site_moments_μB": {"Co": [2.56, -2.56], "I1": [0.04, -0.04], "I2": [0.04, -0.04], "Br": [0.04, -0.04]}, "with_spin_orbit": {"sizes_of_spin_moments_μB": {"Co": 2.55}}, "without_it_on_the_same_k_points": {"sizes_of_spin_moments_μB": {"Co": 2.56}}, "list_of_orders": [{"order": "the ground state's order (spins opposed in half of the Co–Co pairs at 6.26 Å, half at 6.72 Å, half at 7.21 Å and all at 7.31 Å)", "energy_meV_per_magnetic_atom": -2.4}, {"order": "spins opposed in half of the Co–Co pairs at 6.26 Å, half at 6.72 Å, half at 7.21 Å and none at 7.31 Å", "energy_meV_per_magnetic_atom": -2.3}, {"order": "spins opposed in none of the Co–Co pairs at 6.26 Å, none at 6.72 Å, all at 7.21 Å and all at 7.31 Å", "energy_meV_per_magnetic_atom": -1.1}, {"order": "spins opposed in none of the Co–Co pairs at 6.26 Å, all at 6.72 Å, all at 7.21 Å and all at 7.31 Å", "energy_meV_per_magnetic_atom": -1.0}, {"order": "spins opposed in all of the Co–Co pairs at 6.26 Å, none at 6.72 Å, all at 7.21 Å and none at 7.31 Å", "energy_meV_per_magnetic_atom": -0.9}, {"order": "parallel spins", "energy_meV_per_magnetic_atom": 0}]}, "structure": {"cell": {"a": 7.311, "b": 8.014, "c": 9.634, "beta": 108.68}, "sites": [["K", "2e", 0.2003, 0.25, 0.046], ["K", "2e", 0.2963, 0.25, 0.5721], ["Co", "2e", 0.7809, 0.25, 0.2151], ["I", "2e", 0.6113, 0.25, 0.9309], ["I", "4f", -0.0116, 0.4938, 0.7228], ["Br", "2e", 0.5607, 0.25, 0.3545]], "relaxed_in": "r²SCAN+U+rVV10 (U = 2.3 eV on Co)", "starting_structure": "a calculated one, made by putting other elements into a structure from the Materials Project or the Crystallography Open Database and relaxing it with the learned potential PET-OMat"}, "ground_state": {"method": "r²SCAN+U+rVV10", "program": "dft", "energy_above_hull_meV_per_atom": 16}, "notes_on_the_results": {"notes": ["By their coarse meshes of k-points, the list's energies can be several meV off.", "Spins are opposed in half of the Co–Co pairs at 6.26 Å and in half at 6.72 Å. The spins form alternating (110) layers, 5.2 Å apart. With its spins parallel, the net moment is 3.00 μB per formula unit, which counts the spin outside the spheres too.", "This is the lowest state found from 11 collinear starts. The list's distances and energies, per Co, are from rougher runs with fewer k-points, on the structure relaxed from parallel spins. With the full k-points, and relaxed only where that promised a gain, this state lies 2.4 meV per Co below parallel spins. Relaxing this order promised next to no gain, so its structure is the one to which the parallel start relaxed. The list leaves out further states, from −0.8 up.", "The electrons with a U may settle in several states, and this is the lowest that a search found in this cell.", "The ground state's band edges weren't searched for again with spin–orbit coupling, so its gap with that may be too wide."]}}